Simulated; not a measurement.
{"formula": "Ag2Au", "space_group": "I4/mmm", "property": "relaxed structure and formation energy", "method": {"name": "r²SCAN", "program": "dft", "known_error": "On alloys and other crystals with few anions or none in our tests, it missed measured formation enthalpies by 0.05 eV per atom and volumes by 1.5% on average. Its competing phases and elements may have used any of our builds. Put on one zero, their energies agreed within 0.13 meV per atom in nine of ten, but about one magnetic run in fifty ended in another state."}, "notes": ["A learned potential took the relaxation's first steps, and DFT finished it. No distortion of lower symmetry was looked for, except any that an order of spins or orbitals brings, so the crystal may be unstable against one.", "The values with spin–orbit coupling rest on a further run, with no atom moved. All the others leave it out.", "The hull is built from a list of measured and predicted phases of these elements, in the same method. Most of those were relaxed by a learned potential and then loosely by DFT, which in a few left the potential's cell as it was.", "In our tests the cohesive energies of 22 transition metals missed by 0.4 eV per atom on average, and a compound carries its elements' errors in proportion.", "The states at the Fermi level are averaged over about 0.1 eV.", "The formation energy is relative to fcc Ag and fcc Au."], "values": {"formation_energy_eV_per_atom": -0.054, "energy_above_hull_meV_per_atom": 12, "cohesive_energy_eV_per_atom": 3.11, "band_gap_eV": 0.0, "states_at_fermi_level_per_eV_per_atom": 0.26, "unenhanced_sommerfeld_coefficient_mJ_per_K2_per_mol_of_atoms": 0.61, "density_g_per_cm3": 13.18, "volume_Å3_per_atom": 17.33, "magnetic_order": "none", "formation_energy_with_spin_orbit_eV_per_atom": -0.053, "band_gap_with_spin_orbit_eV": 0.0, "states_at_fermi_level_with_spin_orbit_per_eV_per_atom": 0.25, "dimensions_of_bonding": 3, "is_polar": false, "nearest_neighbours_Å": {"Ag–Ag": 2.89, "Au–Au": 2.89}, "neighbours": {"Ag": "8 Ag (4 at 2.89 and 4 at 2.90 Å) and 4 Au at 2.92 Å [cuboctahedron]", "Au": "4 Au at 2.89 Å and 8 Ag at 2.92 Å [cuboctahedron]"}, "lowest_mixture_of_other_formulas": [{"formula": "Ag3Au", "space_group": "Pm-3m", "share_of_atoms": 0.533, "formation_energy_eV_per_atom": -0.059, "structure_is_from": "the Materials Project"}, {"formula": "Ag4Au3", "space_group": "Immm", "share_of_atoms": 0.467, "formation_energy_eV_per_atom": -0.074, "structure_is_from": "Alexandria"}], "energy_above_that_mixture_meV_per_atom": 12}, "structure": {"cell": {"a": 2.894, "c": 12.417}, "sites": [["Ag", "4e", 0, 0, 0.3327], ["Au", "2a", 0, 0, 0]], "relaxed_in": "r²SCAN", "before_relaxation": {"source": "a calculated one from the Alexandria database", "space_group": "I4/mmm", "cell": {"a": 2.932, "c": 12.508}, "sites": [["Ag", "4e", 0, 0, 0.3331], ["Au", "2a", 0, 0, 0]]}}, "notes_on_the_results": {"notes": ["Another structure of this formula, one from Alexandria in space group Immm, lies 11 meV per atom below the crystal. That structure has a formation energy of −0.065 eV per atom and 17.3 Å³ per atom, and is listed with 3 atoms in its primitive cell. On its own mesh of k-points, that structure's gap is zero in r²SCAN.", "No lower state came from starting with parallel spins."]}, "run_times": {"relaxation_and_ground_state": ["The learned potential PET-MAD, first guess at the structure, which DFT may not use (3 atoms): 15 s on 4 vCPUs (AMD EPYC).", "r²SCAN single point, 4 runs (3 atoms): from 6 s (243 k-points, spin-polarised) to 10 s (576 k-points, spin-polarised, light settings) on 4 vCPUs (Intel Xeon), summing to 30 s.", "r²SCAN relaxation (3 atoms, 675 k-points, 5 steps): 10 s on 4 vCPUs (Intel Xeon).", "r²SCAN relaxation (3 atoms, 4,096 k-points, 5 steps): 11 s on 16 vCPUs (Intel Xeon).", "r²SCAN single point with band energies (3 atoms, 800 k-points, bands at 346 k-points): 12 s on 4 vCPUs (Intel Xeon).", "r²SCAN single point with density of states (3 atoms, 3,087 k-points): 19 s on 4 vCPUs (Intel Xeon).", "r²SCAN+SOC single point with density of states (3 atoms, 3,087 k-points): 21 s on 16 vCPUs (Intel Xeon).", "Together these used 14 vCPU-minutes."]}}